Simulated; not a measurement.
{"formula": "Cu2BeSiS4", "space_group": "I-42m", "property": "point defect", "of": {"defect": "Cr on Cu's site"}, "method": {"name": "r²SCAN supercell at one k-point, searched from several starting structures in PBEsol, corrected for its size, and set against HSE06's band edges", "program": "VASP 6.6.1, with our DFT code for the band edges and the permittivity, and pydefect 0.10.1 for the correction", "known_error": "Twenty-nine levels of Ti to Cu, nearly all in tetrahedral semiconductors, were 0.2 eV from measured ones on average, but both in gaps of over 3.5 eV were 0.8 too high; formation energies were 0.5 eV off for Schottky and Frenkel pairs, nearly all in halides, and a like calculation of neutral oxygen vacancies was 0.8 eV off."}, "notes": ["Charges from +3 to −3 were calculated, in a supercell of 48 atoms whose images lie 9.5 Å apart. There, at one mean-value k-point, away from Γ, VASP relaxed 43 defect structures with PBEsol, and then, with r²SCAN, the best at each charge that the defect held. A relaxation stops, often at its first step in the second functional, once it is predicted to gain under 4 meV more in the first or 8 meV in the second, and that gain is counted. One that runs out of steps may have up to 50 meV left. The size correction (after Kumagai and Oba) uses a static permittivity of 8.3 to 8.8 by axis.", "The remaining notes are on the crystal's structure and ground state.", "r²SCAN puts Cu's and Ag's filled d levels too high, so such a compound's gap is typically 0.6 to 1.1 eV too narrow, and can close."], "caution": "Some of these results are doubtful; see the notes after them.", "structure": {"cell": {"a": 5.005, "c": 10.596}, "sites": [["Cu", "4d", 0, 0.5, 0.25], ["Be", "2a", 0, 0, 0], ["Si", "2b", 0, 0, 0.5], ["S", "8i", 0.2493, 0.2493, 0.1158]], "relaxed_in": "r²SCAN", "starting_structure": "a calculated one, made by putting other elements into a structure from the Materials Project or the Crystallography Open Database and relaxing it with the learned potential PET-OMat"}, "values": {"host_band_gap_eV": 2.71, "stable_charges": [2, 1, 0, -2], "further_charges_may_be_stable": true, "transition_levels": [{"charges": "+2/+1", "above_valence_band_eV": 0.06, "below_conduction_band_eV": 2.65}, {"charges": "+1/0", "above_valence_band_eV": 0.98, "below_conduction_band_eV": 1.73}, {"charges": "0/-2", "above_valence_band_eV": 2.55, "below_conduction_band_eV": 0.16}], "formation_energy_with_fermi_level_at_valence_band_top_eV": {"+2": 0.53, "+1": 0.59, "0": 1.57, "-1": 4.87, "-2": 6.67, "-3": 10.02}, "formation_energy_with_fermi_level_in_mid_gap_eV": 1.57, "growth_for_these_energies": {"favours_the_defect": "most", "chemical_potentials_from_elements_at_0_K_eV": {"Cr": -1.14, "Cu": -0.03}, "in_equilibrium_with": ["the phases into which the crystal would decompose, in its place", "solid BeS from the Materials Project", "solid Cu₄Si from our own calculations", "solid SiS₂ from the Materials Project", "solid Cu₅Si₂S₇ (structure by analogy)", "solid BeCr₂S₄ (structure by analogy)"]}, "unpaired_electrons": {"+2": 3, "+1": 4, "0": 5, "-2": 3}, "capture_of_a_carrier": {"charge_before": 1, "captures": "electron", "zero_phonon_line_eV": 1.73, "relaxation_energy_eV": 0.19, "mean_phonon_energy_meV": 52, "huang_rhys_factor": 3.7, "classical_barrier_to_nonradiative_capture_eV": 3.12, "emission_peak_if_radiative_eV": 1.54, "emission_width_at_300_K_eV": 0.27}}, "ground_state": {"method": "r²SCAN", "program": "our DFT code", "energy_above_hull_meV_per_atom": 35, "magnetic_order": "none"}, "notes_on_the_results": {"notes": ["Aligned by the mean electrostatic potential, HSE06's valence-band top lies 0.72 eV below r²SCAN's, and its conduction-band bottom 0.12 eV above r²SCAN's, whose gap is 1.88 eV with the supercell's settings. Unless it is said below, a deep level stays put while those edges move, so its depth changes by that edge's shift.", "The level (0/−2) takes more than one electron at once (negative U), and there the charge −1 lies 0.75 eV higher.", "At a charge of +2, with three unpaired electrons and 81% of the atoms' spin on one Cr, it has 4 S at 2.31 to 2.34 Å, where Cu had 4 S at 2.27 Å. At a charge of +1, with four unpaired electrons and 92% of the atoms' spin on one Cr, it has 4 S at 2.31 to 2.42 Å, where Cu had 4 S at 2.27 Å. At a charge of 0, with five unpaired electrons and 92% of the atoms' spin on one Cr, it has 4 S at 2.38 Å, where Cu had 4 S at 2.27 Å. At a charge of −2, with three unpaired electrons and 89% of the atoms' spin on one Cr, it has 4 S at 2.26 to 2.43 Å and 1 Si at 2.54 Å, where Cu had 4 S at 2.27 Å (of which 1 S is now 2.79 Å away), and lies 1.0 Å off the site, and one S atom has moved 1.1 Å towards the defect's site.", "These energies put the crystal 20 meV per atom above its competing phases of other formulas, which is within the functional's error, so it is taken as level with them, which narrows the chemical potentials' range or fixes them.", "At a charge of +1 the defect can capture an electron from the conduction-band bottom, which frees 1.73 eV. The atoms then move, by 1.2 amu^½ Å in mass-weighted distance, and give 0.19 eV to phonons, so the emission peaks at 1.54 eV. Of that relaxation, 0.07 eV is the correction for the cell's size, mostly for the ions' polarisation beyond it. The motion and its forces are only those within the cell. By the forces that set off that motion, the phonons' mean energy is 52 meV, and so the Huang–Rhys factor is 3.7. That makes the band 0.23 eV wide at half its height in the cold, and 0.27 eV at 300 K. The two states' parabolas cross 3.1 eV up, which is the classical barrier to capture without light. Any error in HSE06's gap passes into these energies. Stiff modes rule the phonons' mean energy, so the Huang–Rhys factor is a lower bound. This isn't the light of a transition within Cr's own d or f shells, which wasn't calculated. In our tests in GaN, this method's emission peaks were 0.15 to 0.9 eV too low.", "Where Cr has a partly filled d or f shell, its levels are less sure, since r²SCAN misplaces such a shell. At a charge of −1 a state with four unpaired electrons lay lowest in PBEsol, but had some of its charge in a band. So the one that was kept, with two unpaired electrons, may be an excited state, and that charge more stable than it seems. That near the valence-band top, and at so high a charge, (+2/+1) may not lie in the gap at all, given the error of the correction for the cell's size. That near the conduction-band bottom, and at so high a charge, (0/−2) may not lie in the gap at all, given the error of the correction for the cell's size.", "These numbers aren't settled, and are only for information. With the Fermi level at the valence-band top, the formation energy came out at 3.61 eV at a charge of +3.", "At a charge of −3, where it isn't stable, the last carriers may be the band's own, which only so small a cell holds near the defect. The level (+2/+1) lies inside r²SCAN's own valence band, and would leave the gap if it moved with that edge to HSE06's. Only the nearest neighbours are listed, so longer bonds may be left out. HSE06 often makes so wide a gap too narrow, by a few tenths of an eV or, in the widest, by over 2 eV, so levels may lie further from one edge or both than is given, and one just inside the true gap may be missed. The edges' error also passes into the formation energies of charged states, and of those with a shallow or localised carrier.", "The remaining notes are on the crystal's structure and ground state.", "The crystal lies 35 meV per atom above another structure of this formula, one from our own calculations in space group I-4."]}, "run_times": {"this_property": ["Our DFT code, r²SCAN single point (8 atoms, 75 k-points): 7 s on 4 vCPUs (AMD EPYC).", "Our DFT code, HSE06 single point with band energies (8 atoms, 75 k-points, bands at 4 k-points): 46 s on 16 vCPUs (AMD EPYC).", "Our DFT code, r²SCAN single point with band energies (8 atoms, 147 k-points, bands at 4 k-points): 11 s on 4 vCPUs (AMD EPYC).", "Our DFT code, r²SCAN DFPT Γ-point phonons, permittivity and Born charges with their ground state (8 atoms, 128 k-points, further k-points of its own for the field's response): 20 s on 16 vCPUs (AMD EPYC).", "pydefect, finite-size charge corrections, 47 runs: 2 to 3 s each on 4 vCPUs, summing to 1.8 min.", "Its runs, timed or not, include those on the perfect crystal, and any on an element, but not those behind its hull of competing phases."]}}